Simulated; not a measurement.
{"formula": "AgZn2F6", "space_group": "P4_2/mnm", "property": "a calculation that gave no result", "of": {"calculation": "magnetocrystalline anisotropy", "settings": {"functional": "r2SCAN", "self-consistent": false}}, "method": {"name": "magnetocrystalline anisotropy, for the crystal as relaxed in r²SCAN", "program": "dft"}, "notes": ["The remaining notes are on the crystal's structure and ground state.", "r²SCAN can choose the wrong magnetic order, or give one to a crystal that really has none."], "caution": "The crystal's structure or ground state is in some doubt; see the notes after the results.", "structure": {"cell": {"a": 4.739, "c": 9.983}, "sites": [["Ag", "2a", 0, 0, 0], ["Zn", "4e", 0, 0, 0.3303], ["F", "4f", 0.3118, 0.3118, 0], ["F", "8j", 0.2925, 0.2925, 0.3192]], "relaxed_in": "r²SCAN", "starting_structure": "a calculated one from the Alexandria database"}, "ground_state": {"method": "r²SCAN", "program": "dft", "energy_above_hull_meV_per_atom": 38, "magnetic_order": "antiferromagnetic"}, "notes_on_the_results": {"notes": ["The anisotropy is not settled, since the spins' response to spin–orbit coupling could not be solved in second variation. Self-consistent runs, which don't need that response, weren't made.", "The remaining notes are on the crystal's structure and ground state.", "Without a U, the gap in r²SCAN of a compound with moments on an open d shell can be several times too narrow."]}, "run_times": {"this_calculation": ["r²SCAN single point with force-theorem magnetic anisotropy, stopped by an error (36 atoms, 32 k-points, spin-polarised): 2.5 min on 16 vCPUs (AMD EPYC).", "r²SCAN single point (36 atoms, 32 k-points, spin-polarised): 27 s on 16 vCPUs (AMD EPYC).", "pymatgen, Ewald sums of magnetic dipoles: 2 s on 4 vCPUs (AMD EPYC).", "Together these used 48 vCPU-minutes."]}}